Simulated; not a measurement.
{"material": "amorphous Si₄₃Y₂₆Zr₂₄B₇ oxide", "nominal_atomic_percent": {"B": 2.47, "O": 64.73, "Si": 15.17, "Y": 9.17, "Zr": 8.47}, "how_its_cells_were_made": "The learned potential PET-MAD-S 1.6 cooled 6 melts of about 99 atoms (starting temperature 4200 to 4500 K) at 120 K/ps, with its pressure corrected to DFT's, to 45% of their starting temperature, and then to 300 K in a few ps. VASP, in r²SCAN+rVV10 without spin, then relaxed each glass's atoms and volume at 0 K. Springs kept the hot anions from pairing. So fast a quench leaves more disorder than a real glass has, and the composition may really crystallise or unmix.", "cell": "Number 3 of 6. One cell's values scatter about the glass's.", "atoms_in_the_cell": {"B": 3, "O": 64, "Si": 15, "Y": 9, "Zr": 8}, "structure": {"method": "A learned potential's quench, last relaxed in r²SCAN+rVV10 by our DFT code.", "cubic_cell_side_angstrom": 10.779, "positions_angstrom": {"B": [[3.58, 10.24, 9.96], [6.67, 9.85, 9.4], [1.97, 4.28, 2.71]], "O": [[0.65, 2.68, 5.31], [7.7, 1.68, 1.1], [4.16, 6.55, 6.35], [6.23, 9.06, 2.59], [6.2, 8.59, 9.04], [8.62, 2.5, 8.19], [3.84, 10.41, 4.29], [1.4, 3.71, 1.47], [8.64, 8.41, 1.68], [4.44, 10.39, 0.24], [3.82, 0.39, 8.97], [5.09, 9.35, 6.41], [0.26, 2.29, 8.23], [9.57, 0.08, 8.94], [3.95, 2.95, 0.85], [2.38, 1.13, 1.71], [6.99, 5.57, 8.5], [5.48, 0.96, 2.2], [5.26, 2.76, 4.2], [9.66, 2.49, 2.59], [3.03, 5.25, 2.26], [5.94, 3.69, 6.58], [9.94, 2.18, 10.57], [10.35, 10.54, 5.63], [5.03, 5.19, 4.34], [2.21, 10.65, 6.85], [8.46, 0.33, 3.45], [7.26, 9.88, 10.65], [2.31, 7.14, 8.49], [4.35, 7.92, 1.25], [6.54, 0.25, 8.74], [2.71, 3.23, 3.48], [9.25, 5.09, 5.69], [8.74, 6.75, 10.24], [0.56, 8.03, 6.21], [6.33, 7.35, 5.11], [2.58, 9.34, 9.91], [3.94, 7.59, 3.83], [1.28, 7.73, 3.57], [7.84, 9.39, 6.36], [0.83, 0.17, 3.48], [2.78, 2.4, 7.81], [1.62, 4.44, 9.11], [0.19, 10.47, 0.95], [9.69, 5.05, 8.55], [3.35, 3.91, 5.8], [8.64, 2.28, 5.56], [4.42, 5.08, 8.84], [0.15, 8.46, 9.28], [1.19, 4.81, 3.79], [8.53, 7.4, 7.69], [1.87, 2.06, 10.22], [1.53, 7.09, 0.24], [10.24, 6.13, 1.87], [4.55, 1.09, 6.54], [6.12, 3.05, 9.34], [6.34, 0.4, 4.89], [1.22, 4.87, 6.32], [9.05, 7.37, 3.94], [2.42, 9.45, 2.06], [8.67, 4.12, 0.7], [6.17, 5.23, 0.12], [6.57, 3.74, 2.24], [7.55, 6.18, 2.04]], "Si": [[3.24, 0.86, 7.52], [1.67, 8.04, 9.66], [4.91, 10.64, 5.48], [4.95, 3.85, 5.39], [5.89, 4.64, 9.3], [2.37, 2.5, 0.88], [1.36, 10.68, 1.99], [8.52, 6.17, 8.73], [9.07, 2.52, 1.11], [4.82, 6.78, 4.87], [1.81, 3.83, 5.06], [7.29, 4.79, 1.24], [9.72, 1.67, 9.03], [1.66, 2.86, 8.86], [9.01, 6.99, 2.37]], "Y": [[7.75, 9.16, 4.12], [10.72, 5.41, 10.66], [5.84, 1.35, 10.69], [6.88, 1.78, 7.08], [0.04, 6.45, 4.89], [9.52, 9.4, 10.72], [9.94, 9.2, 7.3], [6.46, 7.87, 0.68], [1.64, 9.51, 5.03]], "Zr": [[2.58, 7.31, 2.15], [10.07, 1.26, 4.4], [9.86, 3.69, 6.7], [2.9, 5.53, 7.62], [6.98, 1.65, 3.23], [4.47, 9.87, 2.32], [6.57, 8.09, 7.03], [4.51, 3.85, 2.58]]}}, "density": {"method": "The volume that VASP's r²SCAN+rVV10 gave after the learned potential's quench.", "known_error": "It was 4% from the measured density (root mean square) in 45 oxide glasses and dense films.", "g_per_cm3": 3.99}, "thermal_conductivity": {"method": "Calculated by the harmonic theory of Allen and Feldman, in r²SCAN+rVV10 without spin, by our plane-wave PAW DFT code. That relaxed the cell's atoms again at its volume, to 0.003 eV/Å, and found its force constants by perturbation theory, at 500 eV and Γ. They were interpolated to 4×4×4 wavevectors, with the long-ranged forces of the Born charges. A mode's diffusivity sums its couplings to the others by the heat flux, and we gave that sum's delta function a Gaussian's standard deviation of 1.3 meV, which is four spacings of the lower half of the modes. The modes have Bose–Einstein statistics, and the structure is frozen at every temperature. Anharmonicity, the long free paths of sound waves, any electrons' heat and a film's interfaces are left out.", "known_error": "It usually reads low, and it failed its check on films. For about 55 bulk oxide glasses at room temperature, it gave a median 0.8 of the measured value, and 0.65 to 1.1 for eight in ten. About a quarter of those were measured as diffusivities, which we multiplied by our own heat capacities. For 19 oxide and nitride films the median was 0.8 too, but that range was 0.5 to 1.6, and it predicted the changes between one laboratory's films no better than assuming none. In–Zn and In–Ga–Zn oxides read 0.45 to 0.75, and no oxide of Hf or Zr could be checked. Other temperatures are nearly unchecked, and the cold values can be much lower still, as Si₃N₄'s was at 100 K.", "at_300_k_w_per_m_k": 0.812, "along_x_y_and_z_at_300_k_w_per_m_k": [0.812, 0.754, 0.869], "by_temperature_w_per_m_k": {"100 K": 0.431, "150 K": 0.585, "200 K": 0.688, "250 K": 0.76, "300 K": 0.812, "400 K": 0.88, "500 K": 0.921, "600 K": 0.947}}, "dielectric_response": {"method": "Perturbation theory in r²SCAN+rVV10 by our DFT code, on a shifted 2×2×2 mesh, with the ions' part from the harmonic modes at Γ. One soft mode can dominate that part in a cell.", "known_error": "These weren't themselves checked against measurements. In 356 oxide cells both constants were a median 2% above those of a method in VASP, whose static constant erred by about 25% against measured oxides. That one was 1.6 to 1.8 times too high for five of nine films with much La or Zr, and only 0.4 to 0.6 of the four highest measured constants, those of Nb₂O₅, SrTa₂O₆, LaLuO₃ and a bismuth borate.", "electronic_dielectric_constant": 3.28, "static_dielectric_constant": 11.8, "mean_born_charges_e": {"B": 2.25, "O": -2.03, "Si": 3.41, "Y": 3.78, "Zr": 4.75}}, "run_times": ["r²SCAN+rVV10 relaxation, perturbation theory with a field and Allen–Feldman sums in our DFT code (99 atoms): 454 s on 16 vCPUs (AMD EPYC)."]}